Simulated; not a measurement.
{"formula": "SrAlRuO6", "space_group": "P312", "property": "lattice thermal conductivity", "of": {"temperature_K": 300}, "method": {"name": "the phonons' Boltzmann equation with three-phonon, four-phonon and isotope scattering but none by spins, and wave-like tunnelling between branches, on forces from r²SCAN", "program": "The DFT code, phono3py 4.13 and FourPhonon 1.3, with our own scripts for the force constants", "known_error": "In our test of r²SCAN near 300 K on 44 crystals that are bonded in three dimensions, it lay typically 13% above single crystals' measured values and 50% above polycrystals', and one in ten was off by a factor of 2. None of those was a metal or a magnet, or held hydrogen."}, "notes": ["The crystal is taken as perfectly ordered, and any mixing of its elements on one kind of site, as in a solid solution, would usually lower the conductivity, and greatly if their masses differ widely.", "The conductivity is a mean over directions, for the perfect lattice as it is at 0 K, whether or not that survives to this temperature.", "The force constants were fitted to the forces in 78 randomly displaced supercells, without the long-range forces of Born charges, for which the crystal's gap in r²SCAN is too narrow.", "The forces are those of the antiferromagnetic state that was calculated, at 0 K. Heat that the spins carry is left out, and so is their scattering of phonons. That scattering would lower the lattice's part, above all where the spins are disordered. In our test at 300 K, MnF₂, MnO and MnTe, and NiO and Fe₂O₃ with a U, came out at 0.7 to 1.4 times their measured conductivities, but Cr₂O₃ at 3.4 times.", "The strongest bonds set the cubic forces' share, which says little of a loosely held atom.", "The carriers' medians are weighted by the heat that each mode carries, and that of the free path needn't be the product of the other two. These medians follow whichever modes still carry the heat, so more scattering can raise them.", "Branches are counted from the lowest at each wavevector.", "The phonons' mesh has 1,089 wavevectors, and a listed mode's share of the heat is that of all its equivalent wavevectors together. The modes nearest Γ also stand for the longer waves that the mesh misses, so their shares, and those of the lowest frequencies, depend on the mesh.", "Tunnelling between branches is in the conductivity, and is left out of the shares of the heat and of the medians.", "The heat capacity and the diffusivity too are the vibrations' alone.", "Wavevectors q are in the reciprocal axes of the conventional cell.", "The remaining notes are on the crystal's structure and ground state.", "r²SCAN can choose the wrong magnetic order, or give one to a crystal that really has none."], "caution": "Some of these results are doubtful; see the notes after them.", "structure": {"cell": {"a": 5.021, "c": 5.351}, "sites": [["Sr", "1a", 0, 0, 0], ["Al", "1d", "1/3", "2/3", 0.5], ["Ru", "1f", "2/3", "1/3", 0.5], ["O", "6l", -0.001, 0.3904, 0.6988]], "relaxed_in": "r²SCAN", "starting_structure": "a calculated one from the Alexandria database"}, "values": {"conductivity_W_per_m_K": 3.2, "conductivity_by_axis_W_per_m_K": {"a": 3.7, "b": 3.7, "c": 2.3}, "isotopically_pure_conductivity_W_per_m_K": 3.2, "conductivity_in_100_nm_grains_W_per_m_K": 2.6, "conductivity_by_axis_within_one_100_nm_grain_W_per_m_K": {"a": 3.0, "b": 3.0, "c": 1.8}, "frequency_below_which_heat_is_carried_in_100_nm_grains_cm-1": {"50%": 67, "90%": 233}, "percent_of_heat_by_the_lowest_three_branches_in_100_nm_grains": 75, "lattice_thermal_diffusivity_mm2_per_s": 1.4, "isochoric_heat_capacity_MJ_per_m3_K": 2.37, "heat_carriers": {"median_free_path_nm": 12, "median_speed_km_per_s": 3.1, "median_lifetime_ps": 4.1, "percent_of_heat_capacity_that_carries_half_the_heat": 1.4}, "frequency_below_which_heat_is_carried_cm-1": {"50%": 57, "90%": 182}, "percent_of_heat_by_frequency_cm-1": {"0 to 50": 36, "50 to 100": 43, "100 to 150": 8, "150 to 200": 5, "200 to 250": 1, "250 to 300": 2, "300 to 350": 1, "over 350": 4}, "percent_of_heat_by_branch": {"1": 27, "2": 27, "3": 26, "4": 3, "5": 1, "6": 5, "7 to 27": 11}, "modes_that_carry_the_most_heat": [{"branch": 3, "at": "q = (1/11, 0, 0)", "equivalent_wavevectors": 6, "frequency_cm-1": 48, "speed_km_per_s": 6.6, "lifetime_ps": 17, "percent_of_heat": 8.5}, {"branch": 2, "at": "q = (1/11, 0, 1/9)", "equivalent_wavevectors": 12, "frequency_cm-1": 31, "speed_km_per_s": 3.1, "lifetime_ps": 27, "percent_of_heat": 5.5}, {"branch": 1, "at": "q = (1/11, 0, 1/9)", "equivalent_wavevectors": 12, "frequency_cm-1": 28, "speed_km_per_s": 4.1, "lifetime_ps": 14, "percent_of_heat": 4.7}, {"branch": 3, "at": "q = (1/11, 0, 1/9)", "equivalent_wavevectors": 12, "frequency_cm-1": 57, "speed_km_per_s": 6.1, "lifetime_ps": 5.8, "percent_of_heat": 4.4}, {"branch": 3, "at": "q = (0, 0, 1/9)", "equivalent_wavevectors": 2, "frequency_cm-1": 34, "speed_km_per_s": 4.7, "lifetime_ps": 34, "percent_of_heat": 3.2}, {"branch": 2, "at": "q = (1/11, 0, 0)", "equivalent_wavevectors": 6, "frequency_cm-1": 28, "speed_km_per_s": 3.9, "lifetime_ps": 15, "percent_of_heat": 2.7}, {"branch": 2, "at": "q = (1/11, 1/11, 0)", "equivalent_wavevectors": 6, "frequency_cm-1": 41, "speed_km_per_s": 3.6, "lifetime_ps": 13, "percent_of_heat": 1.5}, {"branch": 3, "at": "q = (1/11, 0, 2/9)", "equivalent_wavevectors": 12, "frequency_cm-1": 75, "speed_km_per_s": 4.4, "lifetime_ps": 3.5, "percent_of_heat": 1.1}], "heat_capacity_weighted_anharmonic_linewidth_percent_of_frequency": 3.1, "cubic_forces_at_classical_thermal_displacements_percent_of_harmonic": 16, "four_phonon_percent_of_heat_carrying_phonons_scattering": 6, "tunnelling_percent_of_conductivity": 8}, "ground_state": {"method": "r²SCAN", "program": "dft", "energy_above_hull_meV_per_atom": 114, "magnetic_order": "antiferromagnetic"}, "notes_on_the_results": {"notes": ["The conductivity would be 6% higher without four-phonon scattering, and unchanged in the relaxation-time approximation.", "Our own correction for the longest sound waves, which phono3py's mesh samples poorly, gives 11% of the conductivity.", "The grains' walls are taken to scatter every phonon. The conductivity in grains includes 0.28 W/(m K) of tunnelling, which was calculated again with the walls' scattering added to the modes' widths. The values by axis within one grain include tunnelling.", "Tunnelling isn't calculated again for the mean values without four-phonon scattering and with one isotope of each element, but is held at 0.27 W/(m K).", "By the fitted force constants, the lowest optical mode at Γ is 118 cm⁻¹, moving the atoms mostly perpendicular to c, with 70% of its kinetic energy on Sr, 16% on O and 11% on Ru; and the lowest mode of the waves that double the cell, at L, is 29 cm⁻¹, moving the atoms mostly perpendicular to c, with 47% of its kinetic energy on Sr, 28% on O and 21% on Ru. Under 40 cm⁻¹ the fit can be off by tens of cm⁻¹, and can hide a weak instability. A mode can be low because its atoms are heavy, so these shares needn't show which atom is held most loosely.", "A separate calculation of its harmonic spectrum, by frozen waves, found no imaginary mode at its own wavevectors.", "The remaining notes are on the crystal's structure and ground state.", "Without a U, the gap in r²SCAN of a compound with moments on an open d shell can be several times too narrow.", "The ground state leaves out spin–orbit coupling, which is strong on Ru, and can change or remove the moments, and with them the order and any gap."]}, "run_times": {"this_property": ["Drawing of randomly displaced supercells: 2 s on 4 vCPUs (AMD EPYC).", "r²SCAN single point, 82 runs (spin-polarised): from 17 s (54 atoms, 3×3×3 k-mesh) to 5.0 min (90 atoms, 30 k-points) on 16 vCPUs, summing to 3.0 h.", "phono3py and FourPhonon, phonon Boltzmann transport with three-phonon scattering and randomly sampled four-phonon processes, after a fit of force constants to given forces (9 atoms, 1,089 three-phonon q-points): 4.2 min on 16 vCPUs (Intel Xeon).", "Together these used 50 vCPU-hours."]}}